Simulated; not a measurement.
{"material": "amorphous La₂O₃", "defect": "Na in place of La", "method": "These results are calculated by density functional theory, in the hybrid HSE06 unless a key names another functional. The film is modelled by 6 periodic cells, with no surface, which were chosen from 9 for a low energy and a wide gap. First the learned potential PET-MAD-S 1.6 quenched them from the melt at about 400 K/ps, with springs to keep hot anions from pairing. r²SCAN then aged each by keeping whichever of over 100 local disturbances lowered it, and r²SCAN+rVV10 relaxed it to zero stress. Plain r²SCAN then relaxed its atoms once more. Each site is a random La atom of a cell. The film only relaxes about the defect, and isn't melted or annealed with it, so an impurity that was there during growth may be bonded otherwise. Our plane-wave PAW DFT code relaxed each charge at fixed volume and spin, first in r²SCAN (500 eV) from distorted starts and from the neighbouring charges' structures, and then in HSE06 (450 eV) from the best of those, at Γ. Spin–orbit coupling and zero-point motion are left out. Charged cells have Kumagai and Oba's correction, and vertical levels that of Gake et al., both in our own code, with the film's dielectric constants from perturbation theory in r²SCAN, at Γ in one to three of its cells.", "known_error": "In our tests, mostly on vacancies, H and main-group guests in oxides and nitrides, a site's thermodynamic level in HSE06 moved by 0.05 eV in VASP at the same structures (root mean square), by 0.2 in a cell four times as large, and by 0.2 with 60% more starts, which moved a mean of six sites by 0.1. Most hardly moved, and a few by 1 eV or more. Those starts moved HSE06's vertical levels by 0.4 eV, and formation energies in both HSE06 and r²SCAN by 0.2, apart from two sites in Si₃N₄. Where we compared them, HSE06's gaps of such cells lay from about 1.5 eV under measured ones (SiO₂ and AlN) to about 1 over (Nb₂O₅), so whether a level near an edge is in a real film's gap isn't settled.", "check_against_measurements": "In HSE06, eleven vertical levels in amorphous oxides were 0.9 eV from measured absorption, photoemission and detrapping energies (root mean square), which misses our bar of 0.6, though an absorption also has the attraction that these leave out. The error in a change was 1.2 eV, against 2.1 for predicting none. HSE06's thermodynamic levels in two silicate glasses failed against redox potentials in melts: under 80% of pairs were in order, and changes were worse than predicting none. A melt compensates each charge and these cells don't, and the errors follow the defect's charge, by about 1 eV for each unit.", "definitions": "A level is the Fermi level at which two relaxed charges are equal in energy, whatever barrier lies between them. A vertical level keeps the atoms of its first charge, and has no attraction between electron and hole. Each method's edges are its own highest filled and lowest empty levels of the same cell with nothing added. They can be tail states, and they and the film's own traps can lie on the miscoordinated atoms that a fast quench leaves. U is the level at which a charge gains an electron less that at which it loses one. It is given only at sites where every carrier is on or beside the defect, and the spin on the Na changes in both steps with no bond between anions made or broken, so its mean needn't be the difference of the mean levels. A carrier counts as spread if under about half of it lies in a sphere of 15 atoms' volume. So small a cell can't hold a shallow, hydrogen-like state. A state with no unpaired electron is spin-restricted. Each method has its own state of each charge, which is the lowest that it found, except that one with a spread carrier has to be 0.7 eV lower to count, and one with a carrier trapped elsewhere 0.5 eV. Charges that weren't tried can be lower, as the film itself can trap further carriers. A bond is any contact within 0.45 Å of the covalent radii's sum that no third atom bridges at over 80°. Formation energies have the Fermi level at the method's own valence edge, and exchange atoms with bcc Na and double hcp La. They leave out what the glass itself gained, where undoing the defect shows a gain. If the Na held all the change, its formal valence would be the charge plus 3.", "charges_tried": ["0", "−1", "−2"], "sites": 5, "further_sites_left_out_as_their_cells_began_to_crystallise_in_the_search": ["site 1 of 6"], "levels": [{"charges": "0/−1", "above_valence_edge_in_hse06_ev": {"mean": 1.89, "standard_deviation": 0.11, "sites": 5}, "below_conduction_edge_in_hse06_ev": {"mean": 2.83, "standard_deviation": 0.16, "sites": 5}, "above_valence_edge_by_site_in_hse06_ev": [1.74, 1.92, 1.96, 2.01, 1.82], "above_valence_edge_where_all_carriers_are_on_or_beside_the_defect_in_hse06_ev": {"mean": 1.91, "standard_deviation": 0.12, "sites": 4}, "above_valence_edge_in_r2scan_ev": {"mean": 0.99, "standard_deviation": 0.12, "sites": 5}, "notes_on_hse06": ["At 4 of the 5 sites the spin changes on the atoms beside the Na, and hardly on the Na itself.", "At 1 of the 5 sites a carrier lies mainly on the film's atoms beyond the defect's first neighbours at charge −1, in a trap that the film has anyway or that the defect made."]}, {"charges": "−1/−2", "above_valence_edge_in_hse06_ev": {"mean": 0.98, "standard_deviation": 0.15, "sites": 5}, "below_conduction_edge_in_hse06_ev": {"mean": 3.74, "standard_deviation": 0.13, "sites": 5}, "above_valence_edge_by_site_in_hse06_ev": [1.12, 0.74, 1.03, 0.97, 1.05], "above_valence_edge_where_all_carriers_are_on_or_beside_the_defect_in_hse06_ev": {"mean": 0.97, "standard_deviation": 0.16, "sites": 4}, "above_valence_edge_in_r2scan_ev": {"mean": 0.34, "standard_deviation": 0.13, "sites": 5}, "notes_on_hse06": ["At 4 of the 5 sites the spin changes on the atoms beside the Na, and hardly on the Na itself.", "At 1 of the 5 sites a carrier lies mainly on the film's atoms beyond the defect's first neighbours at charge −1, in a trap that the film has anyway or that the defect made."]}, {"charges": "0/−2", "above_valence_edge_in_hse06_ev": {"mean": 1.44, "standard_deviation": 0.07, "sites": 5}, "below_conduction_edge_in_hse06_ev": {"mean": 3.29, "standard_deviation": 0.09, "sites": 5}, "above_valence_edge_by_site_in_hse06_ev": [1.43, 1.33, 1.5, 1.49, 1.44], "above_valence_edge_in_r2scan_ev": {"mean": 0.66, "standard_deviation": 0.06, "sites": 5}}], "vertical_levels": [{"from_charge": "−1", "to_charge": "−2", "above_valence_edge_in_hse06_ev": {"mean": 2.67, "standard_deviation": 0.11, "sites": 4}, "below_conduction_edge_in_hse06_ev": {"mean": 2.08, "standard_deviation": 0.18, "sites": 4}, "above_valence_edge_by_site_in_hse06_ev": [2.58, 2.65, 2.6, 2.83, null], "notes_on_hse06": ["At 1 of the 5 sites there is no value, as a carrier lay away from the defect, the orbital nearest the gap wasn't the defect's, the changed state wasn't found on it, or a calculation failed. The mean leaves such sites out."]}], "states_in_hse06": [{"charge": "0", "sites_by_where_its_carriers_lie": {"on or beside the defect": 5}, "sites_where_it_is_the_lowest_of_the_charges_tried_somewhere_in_the_gap": 5, "sites_by_unpaired_electrons": {"0": 5}, "sites_with_a_new_bond_between_anions": {"O–O": 5}, "bonds_of_the_added_Na": {"O": {"mean_number": 4.4, "mean_length_angstrom": 2.38}}, "formation_energy_in_r2scan_ev": {"mean": 6.89, "standard_deviation": 0.28, "sites": 5}}, {"charge": "−1", "sites_by_where_its_carriers_lie": {"on or beside the defect": 4, "some trapped elsewhere in the film": 1}, "sites_where_it_is_the_lowest_of_the_charges_tried_somewhere_in_the_gap": 0, "sites_by_unpaired_electrons": {"1": 5}, "sites_by_element_with_most_spin": {"O": 5}, "the_guests_spin_and_bonds_are_of": "the 4 of these sites with no carrier elsewhere", "spin_on_the_added_Na_where_the_state_has_unpaired_electrons": {"mean": 0.0, "standard_deviation": 0.0, "sites": 4}, "bonds_of_the_added_Na": {"O": {"mean_number": 4.0, "mean_length_angstrom": 2.41}}, "formation_energy_in_r2scan_ev": {"mean": 7.87, "standard_deviation": 0.33, "sites": 5}}, {"charge": "−2", "sites_where_it_is_the_lowest_of_the_charges_tried_somewhere_in_the_gap": 5, "sites_by_unpaired_electrons": {"0": 5}, "bonds_of_the_added_Na": {"O": {"mean_number": 4.2, "mean_length_angstrom": 2.44}}, "formation_energy_in_r2scan_ev": {"mean": 8.21, "standard_deviation": 0.29, "sites": 5}}], "film": {"cells": 6, "atoms_in_a_cell": {"La": 42, "O": 63}, "atoms_of_all_its_cells_by_number_of_bonds_in_r2scan": {"La": {"5": 21, "6": 139, "7": 86, "8": 6}, "O": {"3": 15, "4": 277, "5": 82, "6": 4}}, "density_in_r2scan_rvv10_g_per_cm3": 6.2, "static_dielectric_constant_in_r2scan": 27.33, "electronic_dielectric_constant_in_r2scan": 4.31, "gap_in_hse06_ev": 4.76, "gap_in_r2scan_ev": 3.74, "cells_found_to_trap_one_hole_stably_with_nothing_added_in_hse06": "6 of 6", "level_of_that_hole_above_valence_edge_in_hse06_ev": {"mean": 0.87, "standard_deviation": 0.08, "sites": 6}, "cells_found_to_trap_one_electron_stably_with_nothing_added_in_hse06": "6 of 6", "level_of_that_electron_above_valence_edge_in_hse06_ev": {"mean": 4.09, "standard_deviation": 0.18, "sites": 6}}, "run_times": ["a batch of r²SCAN relaxations in our DFT code, 103 runs (105 atoms): 15 to 1,312 s each on 16 vCPUs (AMD EPYC).", "a batch of HSE06 relaxations in our DFT code, 44 runs (105 atoms): 54 to 2,351 s each on 16 vCPUs (AMD EPYC, Intel Xeon).", "a batch of HSE06 single points in our DFT code, 4 runs (105 atoms): 44 to 55 s each on 16 vCPUs (AMD EPYC)."]}